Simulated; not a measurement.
{"formula": "La3Pd2Sn4", "space_group": "C2/m", "property": "electric field gradients and quadrupole couplings", "method": {"name": "r²SCAN", "program": "our DFT code", "known_error": "In our tests on 74 crystals, 83 quadrupole couplings of various elements lay typically 10% from the measured ones, and within 25% four times in five, though small ones can be far off."}, "notes": ["The gradients are for atoms at rest. Vzz is the tensor's principal value of largest size. A coupling is the size of eQVzz/h, for the isotope's tabulated quadrupole moment Q (Stone, IAEA, INDC(NDS)-0833, 2021). A site's number counts its element's sites in the structure's order.", "Spin–orbit coupling is left out, which can move the gradients at and beside Sn. In our tests it moved some heavy elements' by next to nothing, and Bi's in Bi₂Se₃ by over half.", "The gradient at Pd is what is left of large parts that cancel. In our repeats of gradients over 0.3 × 10²¹ V/m² that passed our other checks, our DFT code's and VASP's sizes differed by over a quarter at 3 of 36 sites of Pd and 12 of 55 of Pt."], "caution": "Some of these results are doubtful; see the notes after them.", "values": {"sites": {"La1": {"Vzz_1e21_V_per_m2": -3.97, "asymmetry": 0.94, "Vzz_axis": "towards a neighbouring Sn", "isotope": "139La", "quadrupole_coupling_size_MHz": 19.8, "highest_NQR_line_MHz": 3.83}, "La2": {"Vzz_1e21_V_per_m2": -2.8, "asymmetry": 0.41, "Vzz_axis": "along a (along its bonds to Pd and Sn)", "isotope": "139La", "quadrupole_coupling_size_MHz": 13.9, "highest_NQR_line_MHz": 2.93}, "Pd": {"Vzz_1e21_V_per_m2": 9.22, "asymmetry": 0.43, "isotope": "105Pd", "quadrupole_coupling_size_MHz": 147, "highest_NQR_line_MHz": 42.7}, "Sn1": {"Vzz_1e21_V_per_m2": 12.0, "asymmetry": 0.72}, "Sn2": {"Vzz_1e21_V_per_m2": 13.9, "asymmetry": 0.89}}}, "structure": {"cell": {"a": 11.914, "b": 4.702, "c": 9.068, "beta": 103.67}, "sites": [["La", "2a", 0, 0, 0], ["La", "4i", 0.3394, 0, 0.3424], ["Pd", "4i", 0.4024, 0, 0.7248], ["Sn", "4i", 0.0629, 0, 0.3843], ["Sn", "4i", 0.2723, 0, 0.9199]], "relaxed_in": "r²SCAN", "starting_structure": "a calculated one from the Alexandria database"}, "ground_state": {"method": "r²SCAN", "program": "our DFT code", "energy_above_hull_meV_per_atom": 19, "magnetic_order": "none"}, "notes_on_the_results": {"notes": ["At Pd, Sn1 and Sn2, a coarser mesh of k-points may change the gradient by up to a quarter, or by 0.04 × 10²¹ V/m² where it is small.", "Where the asymmetry is near 1, Vzz's sign and axis say little."]}, "run_times": {"this_property": ["Our DFT code, r²SCAN single point with electric field gradients, 2 runs (9 atoms): 22 s (784 k-points) and 71 s (1,728 k-points) on 16 vCPUs (AMD EPYC)."]}}